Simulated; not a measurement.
{"formula": "YNi3Ga2", "space_group": "Cmmm", "property": "plasma frequency and Fermi velocity", "method": {"name": "r²SCAN", "program": "The DFT code and BoltzTraP2 26.3.1", "known_error": "In our tests on 28 metals, its plasma frequencies missed the measured ones by 13% in the median and were mostly too high, most of all in the magnets Fe and FeSn, at 1.7 and 2.6 times the measured."}, "notes": ["BoltzTraP2 interpolated the bands from 981 irreducible k-points. The sums over the Fermi surface are at 300 K, without spin–orbit coupling. The plasma frequency is Drude's, unscreened. All electrons are taken to have one mean free path λ, which isn't calculated. Correlations that make electrons heavier are left out."], "caution": "The crystal's structure or ground state is in some doubt; see the notes after the results.", "values": {"plasma_frequency_eV": 5.18, "rms_fermi_velocity_1e5_m_per_s": 4.57, "resistivity_times_mean_free_path_1e-16_ohm_m2": 9.31, "lowest_plasma_frequency_eV": 5.08, "highest_plasma_frequency_eV": 5.38, "resistivity_times_mean_free_path_along_best_axis_1e-16_ohm_m2": 8.6, "resistivity_times_mean_free_path_along_worst_axis_1e-16_ohm_m2": 9.9}, "structure": {"cell": {"a": 5.099, "b": 8.547, "c": 4.008}, "sites": [["Y", "2a", 0, 0, 0], ["Ni", "2c", 0.5, 0, 0.5], ["Ni", "4i", 0, 0.3337, 0], ["Ga", "4f", 0.25, 0.25, 0.5]], "relaxed_in": "r²SCAN", "starting_structure": "a guess, made by putting other elements into another crystal's structure, and relaxing or resizing it with learned potentials"}, "ground_state": {"method": "r²SCAN", "program": "dft", "energy_above_hull_meV_per_atom": 33, "magnetic_order": "none"}, "notes_on_the_results": {"notes": ["The plasma frequency is 5.38 eV along b, 5.08 along c and 5.08 along a, with a root mean square of 5.18. On their own k-mesh, these sums have 0.71 states per eV and atom at the Fermi level.", "The resistivity times λ is 8.60 × 10⁻¹⁶ Ω m² along c, 9.52 along b and 9.90 along a, with a harmonic mean of 9.31.", "The remaining notes are on the crystal's structure and ground state.", "The crystal lies 33 meV per atom above another structure of this formula, one built by analogy with a form of TbNi₃Ga₂, in space group P-62m.", "Another structure of this formula, a measured one (COD 1523637) in space group P6/mmm, lies 19 meV per atom below the crystal."]}, "run_times": {"this_property": ["r²SCAN single point with band energies, 3 runs (6 atoms, 504 k-points): from 12 s (bands at 150 k-points) to 21 s (bands at 320 k-points) on 4 vCPUs (Intel Xeon), summing to 52 s.", "r²SCAN single point with band energies, 2 runs (6 atoms, 504 k-points): 6 s (bands at 381 k-points) and 17 s (bands at 981 k-points) on 16 vCPUs (Intel Xeon).", "BoltzTraP2, band interpolation and Boltzmann transport, 3 runs (6 atoms, 5 bands): from 7 s (150 irreducible k-points) to 9 s (981 irreducible k-points) on 4 vCPUs (Intel Xeon), summing to 24 s.", "Together these used 11 vCPU-minutes."]}}